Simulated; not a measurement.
{"formula": "Rb3Ce3CdS8", "space_group": "R-3m", "property": "plasma frequency and Fermi velocity", "method": {"name": "r²SCAN+rVV10", "program": "The DFT code and BoltzTraP2 26.3.1", "known_error": "In our tests on 28 metals, its plasma frequencies missed the measured ones by 13% in the median and were mostly too high, most of all in the magnets Fe and FeSn, at 1.7 and 2.6 times the measured."}, "notes": ["BoltzTraP2 interpolated the bands from 165 irreducible k-points. The sums over the Fermi surface are at 300 K, without spin–orbit coupling. The plasma frequency is Drude's, unscreened. All electrons are taken to have one mean free path λ, which isn't calculated. Correlations that make electrons heavier are left out.", "These are the figures of the magnetic order that is given, and can change much with that order.", "Where Ce's 4f states lie at the Fermi level, their correlation can make the real velocity and plasma frequency far lower.", "The remaining notes are on the crystal's structure and ground state.", "r²SCAN leaves the 4f electron of trivalent Ce at the Fermi level, which can make an insulator a metal. A partly filled 4f shell has several states in r²SCAN, and a calculation can end in one that is up to 0.1 eV per atom above the lowest.", "r²SCAN+rVV10 can give a metal moments that are too large, or that the real one lacks, and can choose the wrong order."], "caution": "Some of these results are doubtful; see the notes after them.", "structure": {"cell": {"a": 8.145, "c": 23.014}, "sites": [["Rb", "9d", 0.5, 0, 0.5], ["Ce", "9e", 0.5, 0, 0], ["Cd", "3a", 0, 0, 0], ["S", "6c", 0, 0, 0.2677], ["S", "18h", 0.1648, 0.8352, 0.6033]], "relaxed_in": "r²SCAN+rVV10", "starting_structure": "a calculated one from the Alexandria database"}, "values": {"plasma_frequency_eV": 0.14, "rms_fermi_velocity_1e5_m_per_s": 0.13, "resistivity_times_mean_free_path_1e-16_ohm_m2": 376, "lowest_plasma_frequency_eV": 0.02, "highest_plasma_frequency_eV": 0.17, "resistivity_times_mean_free_path_along_best_axis_1e-16_ohm_m2": 253, "resistivity_times_mean_free_path_along_worst_axis_1e-16_ohm_m2": null, "spin_polarisation_of_current_percent": 100}, "ground_state": {"method": "r²SCAN+rVV10", "program": "dft", "energy_above_hull_meV_per_atom": 59, "magnetic_order": "ferromagnetic", "kind_of_order_is_decided_in_this_method": false}, "notes_on_the_results": {"notes": ["The plasma frequency is 0.17 eV in the ab plane and 0.02 along c, with a root mean square of 0.14.", "The resistivity times λ is 253 × 10⁻¹⁶ Ω m² in the ab plane and 13000 along c, with a harmonic mean of 376. A product of over 999 isn't given as a value, since it is only rough, and the k-mesh's noise can make it far too low.", "The mean plasma frequency is 0.14 eV for the majority spin and 0.00 eV for the minority spin, which add in squares. In these sums the two spins have 1.26 and 0.00 states per eV and atom. With one relaxation time, the current's spin polarisation is 100%, in favour of the majority spin.", "A plasma frequency under 0.2 eV may be mostly the k-mesh's noise.", "The remaining notes are on the crystal's structure and ground state.", "The magnetic order is undecided, since the lowest states are too close to rank with confidence.", "The ground state's Fermi level lies less than 0.1 eV above a gap of about 0.7 eV, with 1 electron between them for every 15 atoms, and less than 0.1 eV below a gap of about 0.4 eV, with 2 holes between them for every 15 atoms."]}, "run_times": {"this_property": ["r²SCAN+rVV10 single point with band energies, 5 runs (15 atoms, 6×6×6 k-mesh, spin-polarised): from 32 s (bands at 28 k-points) to 1.7 min (bands at 320 k-points) on 16 vCPUs (Intel Xeon), summing to 4.9 min.", "BoltzTraP2, band interpolation and Boltzmann transport, 3 runs (15 atoms, 6 bands): from 2 s (28 irreducible k-points) to 2 s (165 irreducible k-points) on 4 vCPUs (AMD EPYC), summing to 6 s.", "Together these used 79 vCPU-minutes."]}}